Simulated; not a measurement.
{"formula": "SrPdSi3", "space_group": "I4mm", "property": "electric field gradients and quadrupole couplings", "method": {"name": "r²SCAN", "program": "dft", "known_error": "In our tests on 74 crystals, 83 quadrupole couplings of various elements lay typically 10% from the measured ones, and within 25% four times in five, though small ones can be far off."}, "notes": ["The gradients are for atoms at rest. Vzz is the tensor's principal value of largest size. A coupling is the size of eQVzz/h, for the isotope's tabulated quadrupole moment Q (Stone, IAEA, INDC(NDS)-0833, 2021). A site's number counts its element's sites in the structure's order."], "caution": "Some of these results are doubtful; see the notes after them.", "values": {"sites": {"Sr": {"Vzz_1e21_V_per_m2": 2.27, "asymmetry": 0.0, "Vzz_axis": "along c (towards a neighbouring Pd)", "isotope": "87Sr", "quadrupole_coupling_size_MHz": 16.8, "highest_NQR_line_MHz": 2.79}, "Pd": {"Vzz_1e21_V_per_m2": null}, "Si1": {"Vzz_1e21_V_per_m2": -2.74, "asymmetry": 0.0}, "Si2": {"Vzz_1e21_V_per_m2": 3.82, "asymmetry": 0.78}}}, "structure": {"cell": {"a": 4.309, "c": 10.02}, "sites": [["Sr", "2a", 0, 0, 0], ["Pd", "2a", 0, 0, 0.3585], ["Si", "2a", 0, 0, 0.6075], ["Si", "4b", 0, 0.5, 0.2437]], "relaxed_in": "r²SCAN", "starting_structure": "a calculated one from the Materials Cloud three-dimensional crystals database, as copied in the data set Massive Atomic Diversity"}, "ground_state": {"method": "r²SCAN", "program": "dft", "energy_above_hull_meV_per_atom": 8, "magnetic_order": "none"}, "notes_on_the_results": {"notes": ["In 10²¹ V/m², Vzz comes out as −2.9 (asymmetry 0.00) at Pd. That isn't given as a value, since it's what is left of large parts that cancel, on which our codes have disagreed.", "At Si1 and Si2, a coarser mesh of k-points may change the gradient by up to a quarter, or by 0.04 × 10²¹ V/m² where it is small."]}, "run_times": {"this_property": ["r²SCAN single point with electric field gradients, 2 runs (5 atoms): 8 s (2,025 k-points) and 15 s (4,608 k-points) on 4 vCPUs (AMD EPYC)."]}}